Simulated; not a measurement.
{"property": "XPS core-level shifts at a defect", "host": "α-Al₂O₃", "formula": "Al2O3", "space_group": "R-3c", "defect": "C on a site of O next to C on a site of O", "symbol": "C_O–C_O(+2)", "charge": 2, "series": ["Core-level shifts of C in α-Al₂O₃", "Core-level shifts of the host's atoms around a guest on a site of O next to C on a site of O in α-Al₂O₃"], "method": "Every value is calculated by DFT, and not measured, in the plane-wave PAW program VASP 6.6.1. The cell has 190 sites, on a lattice from r²SCAN in our DFT code, with one mean-value k-point, a cutoff of 410 eV and the PAW files Al_GW, C and O. The start is the lowest state of this charge in an earlier search of many sites, shapes and spins, in r²SCAN and HSE06. Its relaxation is in the meta-GGA r²SCAN, as a closed shell. That state's bonds, charges and core levels are used to choose at most three atoms, within 5.5 Å of the defect. On that structure, r²SCAN, the screened hybrid HSE06 and the GGA PBEsol give each one's binding energy as the difference of two total energies (ΔSCF), without and with a whole core hole. Its electron leaves the cell, the valence electrons relax, and the atoms and the other core electrons are held. The hole has no spin, and there is no spin–orbit coupling. Such an energy holds a constant of the PAW file, so only its shift is given, from a reference in the same supercell. Our own code aligns each cell with the perfect one by its far atoms' core levels, and takes out the potential of a charged defect's images, as Kumagai and Oba's point charges (Phys. Rev. B 89, 195205) in the crystal's calculated static permittivity. Bader charges are from critic2, with the smooth valence density summed in the whole density's basins, so they can differ from all-electron ones. None is given for two C atoms that are under 1.3 Å apart, as the division of so short a bond is unreliable. The warm-ups start from neutral atoms' density, which in a charged cell draws a harmless warning from VASP's mixer (BRMIX).", "definitions": "A positive shift is to a higher binding energy. It's that between two peaks of one sample, with one Fermi level, in the limit of few defects. A defect that moves the Fermi level also moves all the peaks together, which isn't counted. A charged defect's own potential is counted, with no screening by free carriers or by a nearby defect of the other sign. The initial-state part is from the Kohn–Sham core level in the ground state, and the screening part is the rest, which is negative where the electrons screen the hole better than at the reference. The final state is the one that an SCF with a closed shell reached, and there are no satellites, widths or intensities. Few atoms lie beside a dilute defect, so a shift doesn't show that its peak could be seen. A small v is a vacancy.", "lab_check": "This method missed its lab check, whose mark was a mean miss of 25%. On 36 shifts of a host's atom with one or two known bonds changed, r²SCAN's mean miss was 0.63 eV, or 56% of the measured shifts' mean size (59% in HSE06 and 52% in PBEsol). Of the 34 that were measured at 0.3 eV or more, it gave 33 the right sign and 1 almost no shift, but it gave the smaller shift of Si–H in silicon the wrong sign. All are lines of O, C, Si, Ge or As, so no metal's line was checked, and none was measured at a lone defect in a bulk crystal. They are of the same bond at a surface, at an interface or in a film, where its strain, screening and charge differ. Our shift was too large in 13 of the 14 where our defect was charged (mostly O–H), and too small in 15 of the 22 where it was neutral. On 6 shifts between two forms of a guest, mostly in heavily doped or implanted samples, r²SCAN's mean miss was 2.55 eV (89%), with every sign right. Most of that miss is from two shifts in SiO₂ between forms of opposite charge, which it made about 2.5 times too large.", "known_error": "In our tests in r²SCAN, a cell about twice as large moved 35 shifts at 16 charged defects by a mean 0.02 eV (1.5% of their mean size) and at most 0.08, and 12 shifts at 6 neutral ones by a mean 0.04 eV (6%) and at most 0.15, at a deep defect in silicon. A cutoff of 600 eV with harder PAW files for the light elements moved 20 shifts by a mean 0.01 eV (0.7%). Like atoms' core levels in the perfect cells differ by up to 0.04 eV, and mostly by under 0.01, so a shift of under 0.1 eV means little. Searching 61 defects again, with three times the random moves, found a lower state at 7 of their 183 stable charges (4%).", "notes": ["In our tests on a few gas molecules, the frozen core of this PAW file for Al put two Al 2p shifts a mean 0.15 eV (12%) off all-electron ΔSCF's in PySCF."], "lines": [{"line": "C 1s", "atom": "C1", "which": "the defect's own C", "neighbours_in_r²SCAN": "1 C at 1.25 Å and 3 Al at 2.01 to 2.13 Å", "against": "the line of C_Al(+1) in the same crystal", "note": "With the hole in the reference the lowest empty level lies only 0.16 eV in r²SCAN and 0.14 eV in PBEsol above the highest filled one, at this k-point. So some charge may have fallen towards that hole, or another final state may lie close by, and this shift is less sure.", "shift_eV": {"r²SCAN": -7.0, "HSE06": -7.17, "PBEsol": -6.44}, "agreement_between_methods": "The three methods agree on the sign. They span 0.73 eV, or 11% of their mean size.", "parts_in_r²SCAN_eV": {"initial_state": -6.41, "screening": -0.59}, "alignment_and_images_included_in_r²SCAN_eV": 0.4, "reference_sites_in_r²SCAN": [{"neighbours": "3 O at 1.30 Å", "Bader_charge_e": 2.31}]}, {"line": "C 1s", "atom": "C2", "which": "the defect's own C", "neighbours_in_r²SCAN": "1 C at 1.25 Å and 2 Al at 2.06 to 2.19 Å", "against": "the line of C_Al(+1) in the same crystal", "note": "With the hole in the reference the lowest empty level lies only 0.16 eV in r²SCAN and 0.14 eV in PBEsol above the highest filled one, at this k-point. So some charge may have fallen towards that hole, or another final state may lie close by, and this shift is less sure.", "shift_eV": {"r²SCAN": -5.66, "HSE06": -5.76, "PBEsol": -5.2}, "agreement_between_methods": "The three methods agree on the sign. They span 0.56 eV, or 10% of their mean size.", "parts_in_r²SCAN_eV": {"initial_state": -4.97, "screening": -0.69}, "alignment_and_images_included_in_r²SCAN_eV": 0.41, "reference_sites_in_r²SCAN": [{"neighbours": "3 O at 1.30 Å", "Bader_charge_e": 2.31}]}, {"line": "Al 2p", "atom": "Al5", "which": "the Al whose bonds the defect changes most, or one of several such, which is on or near a site of its own, 2.1 Å from the nearest part of the defect", "neighbours_in_r²SCAN": "4 O at 1.73 to 2.16 Å and 2 C at 2.06 to 2.07 Å", "Bader_charge_in_r²SCAN_e": 2.46, "against": "the line of Al in the perfect crystal", "shift_eV": {"r²SCAN": 0.98, "HSE06": 1.02, "PBEsol": 0.97}, "agreement_between_methods": "The three methods agree on the sign. They span 0.05 eV, or 5% of their mean size.", "parts_in_r²SCAN_eV": {"initial_state": 1.13, "screening": -0.15}, "alignment_and_images_included_in_r²SCAN_eV": 0.69, "reference_sites_in_r²SCAN": [{"neighbours": "6 O at 1.86 to 1.97 Å", "Bader_charge_e": 2.51}]}], "structure_in_r²SCAN": {"shape": "One C lies 0.38 Å from a 4-fold site of O, with 1 C at 1.25 Å and 4 Al at 2.01 to 2.33 Å. One C lies between the sites, with 1 C at 1.25 Å, 5 Al at 2.06 to 2.55 Å and 4 O at 2.38 to 2.63 Å. A 4-fold site of O is empty, 2.38 Å from the C and 1.21 Å from the C. Those two atoms are 1.25 Å apart.", "largest_force_eV_per_Å": 0.03, "triplet_above_the_closed_shell_at_this_structure_and_k_point_eV": 3.57, "nearest_and_most_shifted_atoms": {"columns": "atom, x, y and z (Å from the defect's middle), Bader charge (e), and initial-state shift (eV; Al 2p, C 1s and O 1s) from its own site in the perfect crystal, or for one of the defect's own atoms from its reference", "rows": ["C1 0.343 0.626 0.970 – -6.41", "C2 -0.186 0.086 -0.032 – -4.97", "Al3 -1.260 0.631 2.182 +2.49 +0.81", "Al4 -1.161 0.805 -1.857 +2.49 +1.01", "Al5 1.510 -0.993 0.428 +2.46 +1.13", "Al6 -1.213 -2.247 0.052 +2.49 +1.24", "Al7 1.358 2.064 -0.231 +2.50 +0.99", "Al8 1.453 -0.676 -2.404 +2.49 +0.98", "Al9 1.281 2.063 2.552 +2.50 +0.85", "O10 -1.900 -0.911 1.281 -1.65 +0.97", "O11 -0.342 2.254 -1.036 -1.65 +0.67", "O12 2.065 0.505 -1.024 -1.66 +0.84", "O13 2.020 -1.975 -0.971 -1.68 +1.41", "O14 0.377 0.655 -3.061 -1.67 +1.04", "O15 0.369 -2.163 1.216 -1.67 +1.14", "O16 0.556 -2.135 -3.039 -1.67 +0.89", "O17 3.033 -0.843 1.237 -1.67 +1.10"]}, "references": {"C_Al(+1)": "One C lies 0.86 Å from a 6-fold site of Al, with 3 O at 1.30 Å."}, "primitive_cell_Å": ["-4.7596 0.0000 0.0000", "2.3798 -4.1219 0.0000", "-2.3798 1.3740 4.3321"], "supercell_matrix": [[-2, -3, -1], [0, 2, -1], [3, 0, -1]], "nearest_image_Å": 12.7}, "run_times": ["r²SCAN relaxation in VASP, with core levels and a triplet's single point, 2 runs (190 atoms): 517 to 694 s each on 16 vCPUs (AMD EPYC, Intel Xeon).", "r²SCAN relaxation of the perfect cell in VASP, with core levels and Bader charges (190 atoms): 284 s on 16 vCPUs (AMD EPYC).", "r²SCAN single point in VASP, and its Bader charges in critic2, 3 runs (190 atoms): 218 to 226 s each on 16 vCPUs (AMD EPYC).", "r²SCAN single points without a core hole and with each, in VASP, from a semilocal warm-up, 4 runs (190 atoms): 305 to 777 s each on 16 vCPUs (AMD EPYC).", "HSE06 single point without a core hole, in VASP, from a semilocal warm-up, 3 runs (190 atoms): 828 to 1,161 s each on 16 vCPUs (AMD EPYC, Intel Xeon).", "HSE06 single point with a core hole, in VASP, from a semilocal warm-up, 6 runs (190 atoms): 864 to 1,529 s each on 16 vCPUs (AMD EPYC, Intel Xeon).", "PBEsol single points without a core hole and with each, in VASP, from a semilocal warm-up, 4 runs (190 atoms): 150 to 500 s each on 16 vCPUs (AMD EPYC).", "PBEsol single point without a core hole, in VASP, from a semilocal warm-up (190 atoms): 63 s on 16 vCPUs (Intel Xeon)."]}